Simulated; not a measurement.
{"formula": "Rb2NaAl6F21", "space_group": "C2", "property": "point defect", "of": {"defect": "interstitial Al"}, "method": {"name": "HSE06 supercell at one k-point, with the atoms held where r²SCAN left them after a search in PBEsol, and corrected for its size", "program": "VASP 6.6.1, with our DFT code for the band gap and the permittivities, and pydefect 0.10.1 for the correction"}, "notes": ["Each charge's spin was chosen at a k-point that splits degenerate levels, and in PBEsol unless another came close there, so a higher one may be the true one. Only its likeliest places were calculated, so a lower one may have been missed. Only the nearest neighbours are listed, so longer bonds may be left out.", "The remaining notes are on the crystal's structure and ground state.", "The gap of a halide in r²SCAN is typically 25 to 35% too narrow, by our tests."], "caution": "Some of these results are doubtful; see the notes after them.", "values": {"host_band_gap_eV": 9.56, "stable_charges": [3, 1, 0, -1], "transition_levels": [{"charges": "+3/+1", "above_valence_band_eV": 5.2, "below_conduction_band_eV": 4.36}, {"charges": "+1/0", "above_valence_band_eV": 7.61, "below_conduction_band_eV": 1.96}, {"charges": "0/-1", "above_valence_band_eV": 9.56, "below_conduction_band_eV": 0.0}]}, "structure": {"cell": {"a": 12.044, "b": 6.975, "c": 10.149, "beta": 113.2}, "sites": [["Rb", "4c", 0.1368, 0, 0.9067], ["Na", "2a", 0, 0.4787, 0], ["Al", "4c", 0.0635, 0.4651, 0.6909], ["Al", "4c", 0.1867, 0.2154, 0.31], ["Al", "4c", 0.1867, 0.716, 0.307], ["F", "2b", 0, 0.5127, 0.5], ["F", "4c", 0.0347, 0.6489, 0.2861], ["F", "4c", 0.0526, 0.2839, 0.3397], ["F", "4c", 0.1075, 0.2239, 0.1252], ["F", "4c", 0.1231, 0.4222, 0.8757], ["F", "4c", 0.1402, 0.717, 0.12], ["F", "4c", 0.1454, 0.9647, 0.3118], ["F", "4c", 0.1603, 0.2833, 0.6641], ["F", "4c", 0.1754, 0.6495, 0.712], ["F", "4c", 0.2308, 0.4656, 0.3133], ["F", "4c", 0.2305, 0.7045, 0.4989]], "relaxed_in": "r²SCAN", "starting_structure": "a measured one from the Crystallography Open Database"}, "ground_state": {"method": "r²SCAN", "program": "our DFT code", "energy_above_hull_meV_per_atom": 1, "magnetic_order": "none"}, "notes_on_the_results": {"notes": ["By its imaginary polar vibration the perfect crystal would distort at 0 K, and these numbers are for the undistorted form.", "Charges from +3 to −1 were calculated, in a supercell of 90 atoms whose images lie 10.1 Å apart. There, at one mean-value k-point, away from Γ, VASP relaxed 15 defect structures with PBEsol, and then, with r²SCAN, the best at each charge that the defect held. A relaxation stops, often at its first step in the second functional, once it is predicted to gain under 4 meV more in the first or 8 meV in the second, and that gain is counted. One that runs out of steps may have up to 50 meV left. The size correction (after Kumagai and Oba) uses a static permittivity taken as 4.8 to 11.6 by axis. In our DFT code's perturbation theory with r²SCAN a polar vibration is imaginary, at 26i cm⁻¹, so the crystal has no static permittivity of its own, and that vibration is taken as real and very soft.", "VASP then ran HSE06 on five of the defect's structures and on the perfect cell, with the atoms held. Those are the states that were stable in r²SCAN or might become so, and the hybrid hasn't tested any other charge. The valence-band top is the perfect cell's highest level, moved by r²SCAN's step from its k-point to the true top, and the gap of 9.6 eV is HSE06's by our DFT code.", "As the Fermi level rises through the gap, the defect's charge goes from +3 to +1, then 0, then −1. (+3/+1) lies 5.20 eV above the valence-band top and 4.36 eV below the conduction-band bottom. It takes more than one electron at once (negative U), and there the charge +2 lies 0.98 eV higher. (+1/0) lies 7.61 eV above the valence-band top and 1.96 eV below the conduction-band bottom. (0/−1) lies 9.56 eV above the valence-band top and 0.00 eV below the conduction-band bottom.", "Counting from the valence-band top, the study from r²SCAN's energies, in the same gap, has (+3/+1) at 5.25 eV; (+1/0) at 7.51 eV; (0/−1) at 9.46 eV.", "At a charge of +3, it has 5 F at 1.63 to 1.87 Å, and one F atom has moved 2.9 Å towards it. At a charge of +1, it has 6 F at 2.40 to 2.88 Å. At a charge of 0, with one unpaired electron and 53% of the atoms' spin on one Al, it has 16 F at 3.04 to 3.70 Å. At a charge of −1, with two unpaired electrons and 45% of the atoms' spin on one Al, it has 17 F at 3.08 to 3.70 Å.", "The level (0/−1) lies so near the conduction-band bottom that the charge −1 may not be stable. HSE06 often makes so wide a gap too narrow, by a few tenths of an eV or, in the widest, by over 2 eV, so levels may lie further from one edge or both than is given, and one just inside the true gap may be missed."], "on_the_method": {"known_error": "This sort of defect wasn't checked systematically, but donors' levels deeper than 0.1 eV were 0.3 eV from measured ones on average, and anion vacancies' 0.5 eV."}}, "run_times": {"this_property": ["Our DFT code, r²SCAN single point (30 atoms, 24 k-points): 17 s on 4 vCPUs (Intel Xeon).", "Our DFT code, HSE06 single point with band energies (30 atoms, 15 k-points, bands at 1 k-point): 96 s on 16 vCPUs (AMD EPYC).", "Our DFT code, r²SCAN single point with band energies (30 atoms, 63 k-points, bands at 4 k-points): 12 s on 16 vCPUs (AMD EPYC).", "Our DFT code, r²SCAN DFPT Γ-point phonons, permittivity and Born charges with their ground state (30 atoms, 24 k-points, further k-points of its own for the field's response): 72 s on 16 vCPUs (AMD EPYC).", "pydefect, finite-size charge corrections, 20 runs: 2 to 4 s each on 4 vCPUs, summing to 50 s.", "Its runs, timed or not, include those on the perfect crystal, and the semilocal search for the defect's structures."]}}